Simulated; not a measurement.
{"material": "amorphous Ti₀.₇La₀.₃O₁.₈₅ on GaN", "family": "amorphous insulators on GaN and silicon carbide", "design": {"channel": "GaN", "host": "Ti", "guest": "La", "share": 0.3, "nitrogen": 0}, "what": "band alignment of amorphous Ti₀.₇La₀.₃O₁.₈₅ on GaN(0001)", "method": "The line-up is the mean of 10 stacks in r²SCAN, and the insulator's edges are the median of 6 vibrating cells in dielectric-dependent PBE0. All were quenched with the learned potential PET-MAD. The channel's edges are HSE06's, with spin–orbit coupling. The code is our DFT code, but for the channel's lattice and spin–orbit shift and the permittivity, which are VASP's. The interfaces are abrupt, with no interlayer. A stack has a gap if r²SCAN gives it over 0.3 eV at its one k-point. The others are averaged in, and the barriers are unsound if they are the majority. VASP is version 6.6.1, in our patched build r9 for the channel, and our patched build r10 for the permittivity. Stacks and cells of the glass are tested by their structures, with limits of our own, and those that fail are left out of the means. A stack fails if no chain of bonds leads through its insulator, if it holds a molecule of N₂, or if it partly crystallised. A cell of the glass fails for either of the last two reasons, and also counts as partly crystallised if neighbouring cations' bond-order vectors q₆ overlap by over 0.5 on average. One with a bond between two anions is also run in r²SCAN on 2×2×2 k-points, and fails unless it has a gap of at least 0.5 eV there. Any that fail several tests are counted under only one. The method's own check against measurements was made without these tests. In 1 of the 6 cells of the glass that count, the relaxation stopped with a force of over 0.1 eV/Å left. The largest is 0.36 eV/Å. In 5 of the 6 cells of the glass that count, the conduction edge passes over a different number of empty levels in the snapshot than at rest, so its shift with the vibrations is partly a change of level. PET-MAD gives forces in two ways, as the gradient of its energy and by a quicker direct prediction, which needn't agree with it. The glass alone was quenched with the gradient. The stacks, and the glasses in the method's own check against measurements, were quenched with the direct forces. On average, the middles of the stacks' films are 93% as dense as the glass. The optical permittivity is from r²SCAN in VASP.", "check_against_measurements": {"summary": "Barriers for holes were compared with 18 photoemission values from three groups, mostly of simple oxides on GaN. A change of insulator within one group's values was 0.63 eV off, against 1.03 eV for predicting no change, but among the metal oxides alone it was hardly better than predicting no change. Barriers for electrons failed the same check (1.6 eV off, no better than no change), and oxynitrides, the interface's own dipole and the other properties are unchecked.", "properties": {"barrier for holes": {"bar": "missed, with an error in a change of 0.63 eV, where 0.5 was allowed and predicting no change gives 1.03", "least_change_taken_as_resolved": "0.65 eV"}}, "failed": {"barrier for electrons": "an error in a change of 1.63 eV, against a bar of 0.50 and 1.60 for predicting no change"}}, "known_limit": "Against 12 measured cases on GaN and SiC, ten of this method's conduction edges were within about 0.8 eV, as often high as low. MgO's was about 3 eV too low, and that of an oxide of Al and Ti 1.5 eV too high. So a change in the barrier for electrons between insulators was no better than predicting none.", "caveats": ["By our own rule, a cell is partly crystallised if its cations' strongest Bragg peak is over half a perfect crystal's. Glassy ones have 0.15 to 0.4 of it, and some lie between.", "The hybrid's gaps of these glasses can miss those of real films by about 2 eV either way. Silica's is 9.9 eV against a measured 8.9 (Afanas'ev and Stesmans, 2000), and MgO's barriers on GaN are 2.3 eV for holes and 0.1 for electrons, against a measured 1.2 and 2.8 (Supardan and colleagues, 2019)."], "against_photoemission": "This very pair wasn't compared. In the check's TiO₂ on GaN, the insulator's conduction edge over the channel's valence edge is 0.53 eV above one group's measured value, and the barrier for holes is 0.34 eV above one group's measured value. This design may miss by another amount.", "percent_of_stacks_with_a_gap": 100.0, "channel_gap_ev": 3.154, "values": {"electron_barrier_ev": 1.038, "hole_barrier_ev": 0.861, "insulator_gap_ev": 5.053, "density_g_cm3": 4.31, "optical_permittivity": 4.417}, "standard_errors_of_sampling": {"electron_barrier_ev": 0.085, "hole_barrier_ev": 0.08, "insulator_gap_ev": 0.091, "density_g_cm3": 0.047, "optical_permittivity": 0.047}, "tests_of_the_structures": {"stacks": {"calculated": 10, "passed": 10}, "cells_of_the_glass": {"calculated": 6, "passed": 6}}, "definitions": "The barrier for holes is the channel's valence edge less the insulator's, and that for electrons is the insulator's conduction edge less the channel's. By our own rule, the glass's valence edge passes over one filled level for every 20 anions, which in oxides usually puts it 0.2 to 0.7 eV under the highest, and with nitrogen can put it further. Its conduction edge passes over up to as many empty levels that are spread over fewer than ten atoms.", "run_times": ["r²SCAN and HSE06 on the channel's crystal in our DFT code (4 atoms): 11 s on 16 vCPUs (Intel Xeon).", "melt and quench of the insulator on the channel with PET-MAD, 10 runs (291 atoms): 778 to 7,437 s each on 16 vCPUs (AMD EPYC, Intel Xeon).", "r²SCAN relaxation of the stack in our DFT code, 10 runs (381 atoms): 522 to 970 s each on 16 vCPUs (AMD EPYC, Intel Xeon).", "melt, quench and vibrations of the glass with PET-MAD, on its energy's gradient, 6 runs (97 atoms): 3,051 to 3,163 s each on 4 vCPUs (AMD EPYC).", "r²SCAN relaxation of the glass in our DFT code, 6 runs (97 atoms): 147 to 970 s each on 16 vCPUs (AMD EPYC).", "levels of the glass in our DFT code, once with HSE06 and twice with dielectric-dependent PBE0, 6 runs (97 atoms): 258 to 690 s each on 16 vCPUs (AMD EPYC, Intel Xeon)."]}